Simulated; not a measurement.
{"material": "amorphous SiO₂/largely crystalline HfO₂ with an oxide layer of 75% Sr and 25% Ho", "family": "dipole layers between amorphous silica and largely crystalline hafnia", "design": {"dopant": "Sr", "codopant": "Ho", "share": 25}, "added_cations_1e14_per_cm2": {"Ho": 1.81, "Sr": 5.44}, "method": "Learned potentials made this structure. NEP89 quenched the two films, and PET-MAD relaxed them, and then, with every mass set to 25 u, melted the middle of the stack at 5000 K, held it at 3200 K for 4.5 ps, cooled it to 1400 K in 9 ps and then to 100 K, and relaxed it. r²SCAN in our DFT code at 500 eV (PAW, Γ point, dipole correction) then relaxed it for up to 12 steps, towards 0.12 eV/Å. Atoms tagged 0 stayed where the potentials put them, and those tagged 2 moved as one body. The undoped stacks' and crystalline oxides' values were calculated beforehand in our DFT code, with the same PAW files. A threshold shift is the vacuum step of a blank, which is the same stack with a layer of HfO₂, less this stack's. The learned potential is poor for open 4f shells, so it melted Y in place of Ho, and only the DFT relaxation tells the two apart. There Ho is trivalent, with its 4f electrons held in the core, so their levels are left out of the gap.", "check_against_measurements": "This method missed its check: for six elements, differences between mean shifts were 0.32 V off, where 0.25 was allowed and predicting no change gives 0.44. That supports a large change's direction, and not its size. The other quantities are unchecked. No measured shift was compared for Ho. Measured with Sr alone, in other stacks: the most negative of five caps of unknown dose (Kirsch et al., Applied Physics Letters, 2008), whose shifts were 0.25 to 0.6 V in size (Sivasubramani et al., VLSI Symposium 2007).", "limits": "There is no silicon channel, gate metal or fixed charge, and the layer was put at the interface by hand. The potentials have no explicit long-range electrostatics. PET-MAD's energies favour large dipoles more than r²SCAN's do, so it probably exaggerates differences between layers. The slab's free faces can set its gap. The melt's height is fixed by an assumed volume for each oxide, which the added thickness mostly repeats.", "note": "This is one small glass. Its step scatters from glass to glass by 0.6 to 1.2 V, depending on the layer, so only the mean of many is a prediction. A state's shares are as our DFT code divides it among the atoms, and another division would give other shares.", "caution": "Some of these results are doubtful; see the notes after them.", "zero_of_the_shifts": "The blank only adds HfO₂ to HfO₂, which should shift nothing, yet its vacuum step lies 0.26 ± 0.05 V from that of the stack with no layer, for an unknown cause. So the zero of these shifts is unsure by about that much, and those from the blank were mostly more negative than the measured ones.", "threshold_shift_of_all_cells_V": {"mean": -0.954, "standard_error": 0.081, "cells": 128, "mean_from_the_stack_with_no_layer": -0.689}, "r2SCAN": {"vacuum_step_hafnia_less_silica_eV": -1.054, "slab_gap_eV": 4.276, "highest_filled_state_shares": {"O": 0.93, "Si": 0.0, "Hf": 0.02, "Ho": 0.02, "Sr": 0.02}, "lowest_empty_state_shares": {"O": 0.54, "Si": 0.01, "Hf": 0.36, "Ho": 0.03, "Sr": 0.05}, "threshold_shift_V": -0.505, "largest_force_left_eV_per_angstrom": 0.373, "dopants": {"Ho": {"effective_coordination_number": 4.91, "oxygen_bond_angstrom": 2.248, "share_of_its_oxygens_on_Si": 0.2, "share_of_its_oxygens_on_Hf": 0.9}, "Sr": {"effective_coordination_number": 5.33, "oxygen_bond_angstrom": 2.54, "share_of_its_oxygens_on_Si": 0.46, "share_of_its_oxygens_on_Hf": 0.61}}, "Si_O_Si_bridges": 44, "oxygens_on_one_Si": 9, "O_O_bonds": 0}, "structure_from_the_learned_potentials": {"cell_angstrom": [10.5, 10.5, 29.0], "elements": "O O Si O O O O Si Si O O Si O O O Si O O Si Si Si O O Si O O O Si O O Si Si O O O O O Si Si O O O Si Si O O Si O O Si O O O O O O O O O Si O Si Si O O O O Si Si O O Si O Hf O Hf O Hf Hf O O Hf Hf O O O O Hf O O O O O O O Hf O Hf O Hf O Hf O O Hf O O Hf O O O Hf O Hf O O O O O Hf O O O Hf O O O O Hf Hf O Hf Hf Hf O O O Hf O O O O O Hf O O O Ho Sr O Sr Sr Sr Sr O O Sr Ho O O O", "tags": "01110100010100111001001000001100110001001010111011101010000110101111011111221112112122221122211211111212211122222222111112111212122112122221122211111111111111111", "positions_angstrom": [[2.293, 9.936, 7.137], [7.557, 10.333, 10.263], [3.37, 6.888, 11.189], [2.856, 5.409, 10.76], [10.026, 10.475, 7.342], [9.718, 8.661, 10.929], [7.614, 9.796, 6.033], [3.198, 8.731, 6.542], [0.568, 2.601, 8.61], [9.616, 4.764, 14.394], [9.346, 1.275, 5.245], [4.14, 1.34, 14.179], [1.461, 1.271, 8.618], [9.196, 4.045, 5.377], [5.835, 2.943, 11.9], [6.219, 6.506, 9.738], [7.661, 8.744, 12.415], [6.15, 9.936, 8.189], [1.002, 10.329, 8.036], [6.856, 4.268, 11.88], [3.392, 6.002, 7.419], [3.493, 7.612, 7.695], [6.669, 5.17, 13.18], [0.441, 7.893, 5.742], [5.853, 1.203, 6.227], [0.282, 7.858, 7.384], [1.754, 5.787, 7.485], [6.083, 5.442, 6.684], [7.373, 7.64, 9.975], [5.178, 0.701, 10.633], [0.398, 6.431, 8.194], [9.341, 2.633, 6.166], [6.539, 5.124, 10.517], [3.692, 2.931, 10.325], [2.081, 8.043, 5.47], [0.166, 2.857, 7.068], [4.703, 9.292, 6.061], [2.98, 4.213, 9.667], [6.062, 10.117, 6.572], [10.09, 9.16, 5.161], [3.693, 1.572, 12.599], [6.029, 2.026, 8.688], [1.947, 7.049, 13.732], [9.2, 10.286, 5.937], [0.945, 9.436, 9.357], [1.528, 3.798, 9.138], [0.508, 4.236, 13.743], [9.614, 5.577, 7.598], [0.362, 3.701, 12.199], [4.596, 2.076, 11.326], [9.949, 2.584, 9.82], [6.267, 6.156, 8.127], [3.401, 6.992, 12.845], [4.55, 5.86, 6.218], [0.948, 3.07, 14.799], [10.116, 6.56, 5.23], [7.469, 5.895, 5.911], [5.995, 3.833, 6.688], [8.076, 2.392, 7.146], [6.272, 0.506, 9.422], [5.686, 1.091, 14.371], [9.087, 5.544, 6.022], [9.721, 2.748, 11.459], [3.85, 4.76, 8.388], [9.717, 1.326, 12.215], [2.213, 8.014, 10.876], [4.796, 7.102, 10.403], [0.668, 8.202, 10.328], [6.465, 2.39, 7.17], [8.296, 3.525, 11.686], [0.361, 6.704, 9.748], [8.058, 8.815, 10.876], [2.99, 7.973, 17.658], [7.886, 8.618, 19.653], [4.671, 0.502, 21.83], [8.163, 1.764, 23.408], [5.775, 3.92, 17.445], [1.019, 9.971, 19.539], [1.012, 7.526, 16.947], [6.409, 2.915, 23.837], [9.988, 8.194, 15.859], [4.616, 0.262, 19.387], [9.909, 4.35, 22.306], [10.282, 4.005, 20.101], [4.67, 5.752, 21.824], [9.916, 0.473, 23.783], [1.16, 0.507, 21.825], [4.665, 7.011, 23.406], [5.14, 8.261, 15.465], [6.271, 9.706, 20.222], [9.918, 8.165, 23.836], [8.166, 8.48, 22.022], [4.668, 8.479, 22.017], [3.342, 1.947, 19.631], [2.97, 9.487, 20.114], [4.664, 1.764, 23.409], [5.848, 1.777, 19.061], [10.06, 5.647, 19.001], [8.849, 1.685, 16.768], [3.656, 9.273, 16.321], [0.551, 9.432, 17.73], [1.16, 1.764, 23.407], [7.064, 6.521, 16.324], [1.16, 3.231, 22.016], [1.162, 7.015, 23.402], [3.656, 2.524, 15.193], [8.48, 6.718, 19.317], [6.797, 5.641, 18.211], [6.42, 0.474, 23.78], [4.663, 3.226, 22.014], [2.912, 5.722, 23.768], [9.916, 9.602, 22.309], [8.159, 5.757, 21.825], [2.911, 4.345, 22.303], [8.16, 3.23, 22.018], [1.154, 5.755, 21.822], [0.242, 5.654, 17.087], [1.332, 3.014, 17.563], [2.862, 4.448, 20.074], [9.504, 10.202, 16.455], [8.553, 4.454, 18.029], [2.913, 8.162, 23.834], [4.727, 5.694, 18.727], [4.809, 3.648, 19.267], [1.046, 7.045, 19.07], [6.414, 5.722, 23.782], [9.797, 9.305, 20.234], [6.413, 8.164, 23.839], [2.018, 1.72, 16.117], [6.419, 9.597, 22.311], [8.171, 0.506, 21.827], [1.529, 2.863, 19.564], [6.711, 8.535, 16.678], [6.412, 4.349, 22.308], [6.478, 4.271, 20.127], [9.911, 2.916, 23.836], [2.913, 0.473, 23.776], [8.165, 7.012, 23.41], [2.912, 2.914, 23.834], [0.764, 7.937, 13.14], [8.171, 9.595, 17.975], [1.165, 8.482, 22.012], [9.91, 5.723, 23.778], [2.916, 9.598, 22.309], [7.825, 9.722, 15.387], [0.321, 1.285, 19.412], [2.947, 0.455, 17.41], [3.248, 6.855, 19.647], [5.112, 5.806, 14.885], [6.398, 7.686, 18.537], [8.295, 2.297, 19.623], [6.374, 1.687, 16.622], [7.505, 0.531, 13.017], [1.038, 10.43, 13.09], [5.271, 9.941, 17.486], [0.571, 0.489, 15.425], [8.775, 7.101, 14.016], [9.805, 3.687, 16.355], [2.341, 7.59, 15.246], [3.149, 0.1, 14.682], [1.607, 5.451, 13.82]]}, "structure_after_r2SCAN": {"cell_angstrom": [10.5, 10.5, 29.0], "elements": "O O Si O O O O Si Si O O Si O O O Si O O Si Si Si O O Si O O O Si O O Si Si O O O O O Si Si O O O Si Si O O Si O O Si O O O O O O O O O Si O Si Si O O O O Si Si O O Si O Hf O Hf O Hf Hf O O Hf Hf O O O O Hf O O O O O O O Hf O Hf O Hf O Hf O O Hf O O Hf O O O Hf O Hf O O O O O Hf O O O Hf O O O O Hf Hf O Hf Hf Hf O O O Hf O O O O O Hf O O O Ho Sr O Sr Sr Sr Sr O O Sr Ho O O O", "tags": "01110100010100111001001000001100110001001010111011101010000110101111011111221112112122221122211211111212211122222222111112111212122112122221122211111111111111111", "positions_angstrom": [[2.293, 9.936, 7.137], [7.648, 10.43, 10.138], [3.544, 6.717, 10.967], [3.112, 5.145, 10.831], [10.026, 10.475, 7.342], [9.726, 8.729, 10.73], [7.614, 9.796, 6.033], [3.198, 8.731, 6.542], [0.568, 2.601, 8.61], [9.407, 4.803, 13.968], [9.346, 1.275, 5.245], [4.073, 1.596, 13.887], [1.461, 1.271, 8.618], [9.196, 4.045, 5.377], [5.585, 3.246, 11.599], [6.426, 6.537, 9.677], [7.574, 8.746, 12.166], [6.15, 9.936, 8.189], [1.002, 10.329, 8.036], [6.829, 4.302, 11.776], [3.392, 6.002, 7.419], [3.493, 7.612, 7.695], [6.63, 5.162, 13.105], [0.441, 7.893, 5.742], [5.853, 1.203, 6.227], [0.282, 7.858, 7.384], [1.754, 5.787, 7.485], [6.083, 5.442, 6.684], [7.461, 7.766, 9.699], [5.288, 0.737, 10.671], [0.398, 6.431, 8.194], [9.341, 2.633, 6.166], [6.968, 5.25, 10.48], [3.61, 2.681, 9.941], [2.081, 8.043, 5.47], [0.166, 2.857, 7.068], [4.703, 9.292, 6.061], [2.98, 4.114, 9.593], [6.062, 10.117, 6.572], [10.09, 9.16, 5.161], [3.531, 1.78, 12.344], [6.029, 2.026, 8.688], [1.941, 7.317, 13.176], [9.2, 10.286, 5.937], [1.068, 9.452, 9.399], [1.467, 3.828, 9.161], [0.359, 4.478, 13.332], [9.614, 5.577, 7.598], [0.215, 3.817, 11.856], [4.548, 2.137, 11.104], [9.826, 2.569, 9.675], [6.267, 6.156, 8.127], [3.466, 6.987, 12.609], [4.55, 5.86, 6.218], [1.033, 3.475, 14.419], [10.116, 6.56, 5.23], [7.469, 5.895, 5.911], [5.995, 3.833, 6.688], [8.076, 2.392, 7.146], [6.311, 0.525, 9.388], [5.61, 1.307, 13.958], [9.087, 5.544, 6.022], [9.601, 2.744, 11.289], [3.85, 4.76, 8.388], [9.715, 1.354, 12.064], [2.488, 7.69, 10.294], [5.022, 6.965, 10.39], [0.819, 8.179, 10.412], [6.465, 2.39, 7.17], [8.099, 3.278, 11.657], [0.319, 6.714, 9.753], [8.133, 8.871, 10.677], [2.786, 8.158, 17.12], [7.911, 8.934, 19.151], [4.66, 0.844, 21.27], [8.152, 2.106, 22.849], [5.642, 4.3, 16.88], [1.052, 10.315, 18.853], [0.821, 7.786, 16.336], [6.398, 3.257, 23.278], [9.911, 8.529, 15.121], [4.606, 0.609, 18.986], [9.898, 4.692, 21.747], [10.201, 4.304, 19.584], [4.659, 6.094, 21.265], [9.905, 0.816, 23.223], [1.148, 0.85, 21.266], [4.654, 7.354, 22.846], [4.942, 8.466, 15.118], [6.312, 10.096, 19.679], [9.908, 8.507, 23.276], [8.155, 8.822, 21.463], [4.657, 8.821, 21.458], [3.287, 2.286, 19.132], [2.954, 9.782, 19.572], [4.653, 2.106, 22.849], [5.776, 2.147, 18.532], [9.941, 5.884, 18.401], [8.727, 1.932, 16.303], [3.515, 9.54, 15.943], [0.318, 9.596, 17.182], [1.15, 2.107, 22.848], [6.987, 6.859, 15.88], [1.149, 3.574, 21.456], [1.151, 7.357, 22.843], [3.678, 2.765, 14.956], [8.437, 7.032, 18.735], [6.711, 5.981, 17.766], [6.408, 0.816, 23.221], [4.652, 3.568, 21.454], [2.901, 6.064, 23.208], [9.905, 9.944, 21.75], [8.148, 6.1, 21.266], [2.9, 4.687, 21.744], [8.149, 3.573, 21.458], [1.143, 6.097, 21.263], [0.009, 5.959, 16.441], [1.213, 3.379, 17.138], [2.804, 4.784, 19.541], [9.377, 10.458, 15.91], [8.427, 4.688, 17.5], [2.902, 8.504, 23.274], [4.619, 6.042, 18.182], [4.718, 4.001, 18.731], [0.927, 7.218, 18.491], [6.403, 6.065, 23.222], [9.815, 9.66, 19.665], [6.402, 8.506, 23.28], [1.912, 2.029, 15.761], [6.408, 9.94, 21.752], [8.16, 0.849, 21.268], [1.45, 3.164, 19.141], [6.547, 8.857, 16.251], [6.401, 4.691, 21.749], [6.411, 4.634, 19.561], [9.9, 3.258, 23.276], [2.902, 0.815, 23.217], [8.154, 7.354, 22.85], [2.901, 3.256, 23.274], [1.108, 8.302, 12.166], [8.094, 9.88, 17.453], [1.154, 8.824, 21.452], [9.898, 6.066, 23.218], [2.905, 9.94, 21.749], [7.645, 9.994, 14.941], [0.263, 1.593, 18.853], [2.538, 0.625, 17.123], [3.061, 7.118, 19.108], [4.976, 5.85, 14.731], [6.319, 8.015, 18.112], [8.244, 2.528, 19.1], [6.309, 2.073, 16.128], [7.433, 0.578, 12.679], [1.143, 10.741, 12.683], [5.086, 10.3, 17.038], [0.464, 0.888, 15.013], [8.416, 7.077, 13.742], [9.712, 3.866, 15.907], [2.104, 7.999, 14.639], [3.05, 0.402, 14.408], [1.185, 5.892, 13.256]]}, "notes_on_the_results": {"known_limit": "Where our DFT code holds a lanthanide's 4f shell in the core, it uses pslibrary's PAW files with an added f projector. That projector was set by agreement with VASP, so a repeat in VASP isn't wholly independent. "}, "run_times": ["melt and quench of 2 cells with the learned potential PET-MAD, 64 runs (161 atoms): 2,515 to 6,656 s each on 4 vCPUs (AMD EPYC, Intel Xeon).", "r²SCAN relaxation in our DFT code, 128 runs (161 atoms): 128 to 1,848 s each on 16 vCPUs (AMD EPYC, Intel Xeon).", "HSE06 single point in our DFT code, 4 runs (161 atoms): 502 to 836 s each on 16 vCPUs (AMD EPYC, Intel Xeon)."]}